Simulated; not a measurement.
{"series": "Permittivity and gap: a (hkl) superlattice of perovskite SrTiO₃ and SrSnO₃, with 1 and 1 planes of cations in turn, stress-free", "what_changes": "the layers' plane", "about": "These values are gathered from the members' own records, and the series may have further members that aren't given here. A pair of members is compared in the methods that have both. The methods disagree on it if two put it in opposite orders, each by more than any stated margin, and it's otherwise too close to tell if one is within that margin. Signs are counted likewise. A percentage is null where the mean size is within the margin. Agreement between methods doesn't show that they're right.", "quantities": [{"quantity": "1000 over the static permittivity normal to the layers", "methods_and_checks": ["DFT in VASP at 0 K, in small ordered cells, from structures that the learned potential PET-MAD proposed. Each functional has its own relaxations. A ferroelectric cell's permittivity is that of one frozen domain. So a dopant or strain that makes it more polar can lower it here, and yet raise it at room temperature, by bringing the Curie point nearer. No such permittivity has a check against measurements. Of the checks against measurements that bear on such cells, r²SCAN+rVV10 passed 2 and missed 2, as the members' records say. None was of a superlattice. Undoped SrTiO₃ is slightly ferroelectric here in r²SCAN+rVV10 and PBEsol, but not in the LDA, so a change that undoes this can raise its permittivity. The real crystal isn't polar even when cold, because of its ions' quantum motion, which is left out here."], "members": [{"member": "(001)", "note": "By formal charges, its ions' shifts give a polarisation in µC/cm² of 7.1 in r²SCAN+rVV10, 8.5 in PBEsol and 2.5 in the LDA. Its own record lists a doubt.", "r²SCAN+rVV10": 37.3, "PBEsol": 32.0, "LDA": 31.4}, {"member": "(110)", "note": "By formal charges, its ions' shifts give a polarisation in µC/cm² of 11.6 in r²SCAN+rVV10, 12.5 in PBEsol and 10.6 in the LDA.", "r²SCAN+rVV10": 31.4, "PBEsol": 29.6, "LDA": 32.1}, {"member": "(111)", "r²SCAN+rVV10": 37.1, "PBEsol": 33.8, "LDA": 37.5}], "agreement": {"margin": 0.5, "all methods": {"on_each_member's_sign": {"agree": 3, "disagree": 0}, "on_each_pair's_order": {"agree": 1, "disagree": 1, "too_close_to_tell": 1}}, "PBEsol against r²SCAN+rVV10": {"on_each_member's_sign": {"agree": 3, "disagree": 0}, "on_each_pair's_order": {"agree": 2, "disagree": 0, "too_close_to_tell": 1}, "mean_difference": -3.47, "mean_absolute_difference_as_percent_of_the_mean_size": 9.8, "mean_absolute_difference_in_changes_between_members_as_percent_of_their_mean_size": 59.3}, "LDA against r²SCAN+rVV10": {"on_each_member's_sign": {"agree": 3, "disagree": 0}, "on_each_pair's_order": {"agree": 1, "disagree": 1, "too_close_to_tell": 1}, "mean_difference": -1.6, "mean_absolute_difference_as_percent_of_the_mean_size": 6.6, "mean_absolute_difference_in_changes_between_members_as_percent_of_their_mean_size": 111.9}}}, {"quantity": "1000 over the mean static permittivity", "methods_and_checks": ["DFT in VASP at 0 K, in small ordered cells, from structures that the learned potential PET-MAD proposed. Each functional has its own relaxations. A ferroelectric cell's permittivity is that of one frozen domain. So a dopant or strain that makes it more polar can lower it here, and yet raise it at room temperature, by bringing the Curie point nearer. No such permittivity has a check against measurements. Of the checks against measurements that bear on such cells, r²SCAN+rVV10 passed 2 and missed 2, as the members' records say. None was of a superlattice. Undoped SrTiO₃ is slightly ferroelectric here in r²SCAN+rVV10 and PBEsol, but not in the LDA, so a change that undoes this can raise its permittivity. The real crystal isn't polar even when cold, because of its ions' quantum motion, which is left out here."], "members": [{"member": "(001)", "note": "By formal charges, its ions' shifts give a polarisation in µC/cm² of 7.1 in r²SCAN+rVV10, 8.5 in PBEsol and 2.5 in the LDA. Its own record lists a doubt.", "r²SCAN+rVV10": 14.3, "PBEsol": 17.2, "LDA": 2.3}, {"member": "(110)", "note": "By formal charges, its ions' shifts give a polarisation in µC/cm² of 11.6 in r²SCAN+rVV10, 12.5 in PBEsol and 10.6 in the LDA.", "r²SCAN+rVV10": 36.6, "PBEsol": 35.3, "LDA": 36.1}, {"member": "(111)", "r²SCAN+rVV10": 35.1, "PBEsol": 31.8, "LDA": 35.4}], "agreement": {"margin": 0.5, "all methods": {"on_each_member's_sign": {"agree": 3, "disagree": 0}, "on_each_pair's_order": {"agree": 3, "disagree": 0}}, "PBEsol against r²SCAN+rVV10": {"on_each_member's_sign": {"agree": 3, "disagree": 0}, "on_each_pair's_order": {"agree": 3, "disagree": 0}, "mean_difference": -0.567, "mean_absolute_difference_as_percent_of_the_mean_size": 8.7, "mean_absolute_difference_in_changes_between_members_as_percent_of_their_mean_size": 27.8}, "LDA against r²SCAN+rVV10": {"on_each_member's_sign": {"agree": 3, "disagree": 0}, "on_each_pair's_order": {"agree": 3, "disagree": 0}, "mean_difference": -4.07, "mean_absolute_difference_as_percent_of_the_mean_size": 14.9, "mean_absolute_difference_in_changes_between_members_as_percent_of_their_mean_size": 55.2}}}, {"quantity": "the permittivity between fields of ±1 MV/cm normal to the layers", "methods_and_checks": ["DFT in VASP at 0 K, in small ordered cells, from structures that the learned potential PET-MAD proposed. Each functional has its own relaxations. Of the checks against measurements that bear on such cells, r²SCAN+rVV10 passed none and missed 1, as the members' records say. None was of a superlattice."], "members": [{"member": "(001)", "note": "Its own record lists a doubt.", "r²SCAN+rVV10": 26.8, "PBEsol": 31.4, "LDA": 31.2}, {"member": "(110)", "r²SCAN+rVV10": 31.9, "PBEsol": 33.8, "LDA": 31.1}, {"member": "(111)", "r²SCAN+rVV10": 27.0, "PBEsol": 29.5, "LDA": 26.6}], "agreement": {"margin": 0.9, "all methods": {"on_each_member's_sign": {"agree": 3, "disagree": 0}, "on_each_pair's_order": {"agree": 1, "disagree": 0, "too_close_to_tell": 2}}, "PBEsol against r²SCAN+rVV10": {"on_each_member's_sign": {"agree": 3, "disagree": 0}, "on_each_pair's_order": {"agree": 2, "disagree": 0, "too_close_to_tell": 1}, "mean_difference": 3.0, "mean_absolute_difference_as_percent_of_the_mean_size": 10.5, "mean_absolute_difference_in_changes_between_members_as_percent_of_their_mean_size": 52.9}, "LDA against r²SCAN+rVV10": {"on_each_member's_sign": {"agree": 3, "disagree": 0}, "on_each_pair's_order": {"agree": 1, "disagree": 0, "too_close_to_tell": 2}, "mean_difference": 1.07, "mean_absolute_difference_as_percent_of_the_mean_size": 6.5, "mean_absolute_difference_in_changes_between_members_as_percent_of_their_mean_size": 102.0}}}, {"quantity": "the gap, in eV", "methods_and_checks": ["DFT in VASP at 0 K, in small ordered cells, from structures that the learned potential PET-MAD proposed. Each functional has its own relaxations, but for the hybrids and any G₀W₀, which are on the r²SCAN+rVV10 structures. Of the checks against measurements that bear on such cells, HSE06 passed 1 and missed none, as the members' records say. None was of a superlattice."], "members": [{"member": "(001)", "note": "Its own record lists a doubt.", "r²SCAN+rVV10": 2.64, "PBEsol": 2.34, "LDA": 2.07, "HSE06": 3.77, "dielectric-dependent hybrid": 4.03}, {"member": "(110)", "r²SCAN+rVV10": 3.61, "PBEsol": 3.08, "LDA": 3.28, "HSE06": 4.77, "dielectric-dependent hybrid": 5.09}, {"member": "(111)", "r²SCAN+rVV10": 3.65, "PBEsol": 3.15, "LDA": 3.31, "HSE06": 4.82, "dielectric-dependent hybrid": 5.09}], "agreement": {"margin": 0.02, "all methods": {"on_each_member's_sign": {"agree": 3, "disagree": 0}, "on_each_pair's_order": {"agree": 2, "disagree": 0, "too_close_to_tell": 1}}, "PBEsol against r²SCAN+rVV10": {"on_each_member's_sign": {"agree": 3, "disagree": 0}, "on_each_pair's_order": {"agree": 3, "disagree": 0}, "mean_difference": -0.443, "mean_absolute_difference_as_percent_of_the_mean_size": 13.4, "mean_absolute_difference_in_changes_between_members_as_percent_of_their_mean_size": 22.8}, "LDA against r²SCAN+rVV10": {"on_each_member's_sign": {"agree": 3, "disagree": 0}, "on_each_pair's_order": {"agree": 3, "disagree": 0}, "mean_difference": -0.413, "mean_absolute_difference_as_percent_of_the_mean_size": 12.5, "mean_absolute_difference_in_changes_between_members_as_percent_of_their_mean_size": 23.8}, "HSE06 against r²SCAN+rVV10": {"on_each_member's_sign": {"agree": 3, "disagree": 0}, "on_each_pair's_order": {"agree": 3, "disagree": 0}, "mean_difference": 1.15, "mean_absolute_difference_as_percent_of_the_mean_size": 34.9, "mean_absolute_difference_in_changes_between_members_as_percent_of_their_mean_size": 4.0}, "dielectric-dependent hybrid against r²SCAN+rVV10": {"on_each_member's_sign": {"agree": 3, "disagree": 0}, "on_each_pair's_order": {"agree": 2, "disagree": 0, "too_close_to_tell": 1}, "mean_difference": 1.44, "mean_absolute_difference_as_percent_of_the_mean_size": 43.5, "mean_absolute_difference_in_changes_between_members_as_percent_of_their_mean_size": 8.9}}}]}